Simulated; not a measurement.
{"molecule": "TaCl4(dmae)", "what": "How tetrachloro(2-dimethylaminoethoxo)tantalum ionises, takes up an electron and breaks into ions, in the gas", "formula": "C4H10Cl4NOTa", "ligands": {"dmae": "2-dimethylaminoethoxo"}, "about": "Each species is calculated as one molecule in vacuum, in its lowest form found. Molecules are chosen to fill series, and some have never been made.", "series": ["The ions of TaCl4X, in the gas", "Ions by the loss of Cl from TaCl4X, in the gas", "Ions by the loss of X from TaCl4X, in the gas"], "method": {"program": "PySCF 2.15.1, with density fitting. Our own code converges most of its orbitals, by direct minimisation, moves the atoms, and does some of its sums in a faster order.", "structures": "Relaxed in ωB97X-D3(BJ) and def2-TZVP (def2-SVP on C and H past 12 atoms), with core potentials beyond Kr, and with diffuse s and p functions for an anion. Differences of its forces gave the harmonic vibrations. Hirshfeld's charges and spins rest on spherical, spin-restricted Hartree–Fock atoms in their ground configurations, with fractional fillings.", "search": "A neutral's shapes, conformers and spins were searched with the learned potential OrbMol-v2, and then with DFT. Each ion was relaxed in its likely spins, first in def2-SVP, from the neutral's structure, from forms that the potential proposed and, with up to 8 atoms, from stretched and bent ones. It's the lowest form that any start reached, even if its bonds changed. Other isomers weren't searched for, and may lie lower. dmae⁺ was also given a start with a hydrogen moved on to its N. For dmae⁺, a low form with other bonds that the search had passed over was then tried in ωB97M-V. Whatever its spin, such a further form is given only if, with the shared terms, it's over 0.05 eV below the first in ωB97M-V, and below it in another functional too.", "energies": "Differences of single points on those structures, with all electrons and scalar relativity (X2C), in x2c-TZVPPall with diffuse s, p and d functions (on H, x2c-TZVPall with a diffuse s). Each electronic state is the lowest found in ωB97X-D3(BJ), and the other methods start from it. Open shells are unrestricted, and so is a singlet where that was found to lower it. The main method is ωB97M-V, whose VV10 term is added after convergence, and B2GP-PLYP is a double hybrid. Each species has the spin that is lowest in ωB97M-V, unless all three other functionals put another lower. PBE0, and r²SCAN more so, tend to spread a hole or an extra electron too widely, which makes such ions too stable. An anion counts only if it holds its electron, in ωB97M-V and at its own structure, since the energy of one that doesn't depends on the basis.", "shared_terms": "Every method's value includes the same spin–orbit shift, from two-component X2C with Boettger's screening, in a split-valence basis, with 30% exact and 70% non-collinear Slater exchange, whose spin part is scaled where a transition metal's spin would otherwise change. In tests that scaling itself lowered a state by up to 0.14 eV (2% of an ionisation energy), and which states had it isn't recorded. The shift can also miss much of a degenerate level's lowering, which matters most in small radicals of heavy metals. Adiabatic values and thresholds are for 0 K, with the same unscaled zero-point energies. Vertical ones have none. An affinity is positive where the anion lies below the neutral.", "neutrals_whose_search_was_refined_in_PBE0-D3(BJ)_in_dft": ["TaCl4(dmae)", "TaCl4", "dmae"]}, "checks_against_measurements": ["On 24 measured vertical ionisation energies of transition metals' compounds (d⁰ and d¹⁰ halides and oxides, metallocenes and two carbonyls), ωB97M-V is off by a mean of 0.22 eV (2.3%), which passes the limit of 5% that was set beforehand, as do its trends. It had no case like this one, so this counts as unchecked.", "On 23 measured adiabatic ionisation energies of transition metals' compounds (small oxides, carbonyls, Cp compounds and three monofluorides), ωB97M-V is off by a mean of 0.22 eV (2.9%), which passes the limit of 5% that was set beforehand, as do its trends. It had no case like this one, so this counts as unchecked.", "On 36 measured adiabatic electron affinities of transition metals' compounds (mostly oxides and carbonyls, with only two halides), ωB97M-V is off by a mean of 0.20 eV (9.8%), which passes the limit of 12% that was set beforehand, as do its trends. It had no case like this one, so this counts as unchecked.", "On 14 measured vertical detachment energies (two thirds of them of metal halides' closed-shell anions), ωB97M-V is off by a mean of 0.13 eV (2.7%), but that is too few to judge. It gave no value for 1 more. Its mean signed error is -2.0%, and its largest is 0.22 eV. Its differences between related molecules are 17% off, and 5 of the 5 that are clearly not zero have the right sign. The other methods' mean errors are PBE0-D3(BJ) 11.1% on 14, r²SCAN-D4 15.0% on 14, B2GP-PLYP-D3(BJ) 5.4% on 14, CCSD(T) 1.2% on 14.", "On 16 measured thresholds of dissociative ionisation (of halomethanes, three hydrides and three carbonyls), ωB97M-V is off by a mean of 0.25 eV (2.1%), which passes the limit of 3% that was set beforehand, as do its trends. It had no case like this one, so this counts as unchecked.", "Vertical affinities and the other thresholds have no check of their own."], "check_of_the_search": "120 of these molecules, of up to 25 atoms, were drawn at random and calculated again from other starts, with twice the search. Of 63 main-group ones, 59 kept their ionisation energies and adiabatic affinity within 0.05 eV (about 0.5% of an ionisation energy), and in 1 a value changed by over 0.2 eV or only one search found the ion. Of 57 with a transition metal, 54 kept their ionisation energies and adiabatic affinity within 0.05 eV (about 0.5% of an ionisation energy), and in none a value changed by over 0.2 eV or only one search found the ion.", "check_in_a_second_code": "Psi4 1.11 repeated ωB97M-V's single points for 56 small molecules drawn at random, from its own first guess and with no search for the electronic state. Of 99 adiabatic ionisation energies and affinities, 88 agree within 0.02 eV (about 0.2% of an ionisation energy, or 1% of an affinity), and 9 differ by over 0.1 eV. In 8 of those Psi4's total energies are the higher, as they would be if it stopped in a higher state. The median difference is 0.3 meV. ", "doubts": ["Some of these results are doubtful; see the notes after them."], "ionisation": {"vertical_ionisation_energy": {"eV": {"ωB97M-V": 10.32, "PBE0-D3(BJ)": 9.81, "r²SCAN-D4": 9.47, "B2GP-PLYP-D3(BJ)": 10.18}, "agreement": "They agree on its sign, and span 0.85 eV (8% of ωB97M-V's).", "of_which_eV": {"spin–orbit": 0.0}}, "adiabatic_ionisation_energy": {"eV": {"ωB97M-V": 9.36, "PBE0-D3(BJ)": 9.17, "r²SCAN-D4": 9.14, "B2GP-PLYP-D3(BJ)": 9.3}, "agreement": "They agree on its sign, and span 0.22 eV (2% of ωB97M-V's).", "of_which_eV": {"zero-point": 0.01, "spin–orbit": -0.01}}, "the_ion's_relaxation_from_the_neutral's_structure_in_ωB97M-V_eV": -0.96, "the_orbital_that_is_emptied_in_ωB97M-V": {"percent_on": {"Cl 3p": 98}, "rms_radius_Å": 2.3, "without_that_electron_it_is_a": "doublet"}}, "attachment": {"vertical_electron_affinity": {"eV": {"ωB97M-V": 1.71, "PBE0-D3(BJ)": 1.51, "r²SCAN-D4": 1.36, "B2GP-PLYP-D3(BJ)": 1.42}, "agreement": "They agree on its sign, and span 0.35 eV (20% of ωB97M-V's).", "of_which_eV": {"spin–orbit": 0.04}}, "adiabatic_electron_affinity": {"eV": {"ωB97M-V": 2.06, "PBE0-D3(BJ)": 1.82, "r²SCAN-D4": 1.69, "B2GP-PLYP-D3(BJ)": 1.76}, "agreement": "They agree on its sign, and span 0.37 eV (18% of ωB97M-V's).", "of_which_eV": {"zero-point": 0.05, "spin–orbit": 0.04}}, "anion's_vertical_detachment_energy": {"eV": {"ωB97M-V": 2.34, "PBE0-D3(BJ)": 2.1, "r²SCAN-D4": 1.93, "B2GP-PLYP-D3(BJ)": 2.01}, "agreement": "They agree on its sign, and span 0.41 eV (18% of ωB97M-V's).", "of_which_eV": {"spin–orbit": 0.04}}, "the_ion's_relaxation_from_the_neutral's_structure_in_ωB97M-V_eV": -0.3, "the_extra_electron's_orbital_in_the_relaxed_anion_in_ωB97M-V": {"percent_on": {"Ta 5d": 72, "Cl 3p": 21, "beyond the free atoms' filled and partly filled shells": 7}, "rms_radius_Å": 1.7, "without_that_electron_it_is_a": "singlet"}}, "breaking": {"a_threshold_is": "The least energy that an electron has to bring, for two parts at rest in their lowest forms. An ion can appear later than that, since no barrier or rate of breaking is calculated, and attachment happens only at the molecule's resonances, which aren't calculated either. A negative threshold means that the step gives out energy. To break a bond into neutrals or an ion pair, an electron usually has to excite the molecule first, which can take several eV more than the energy given. Only the breaks that are listed were calculated, and another, such as one within a ligand or the loss of H2 or HX, may need less.", "breaks": [{"parts": [{"species": "TaCl3(dmae)", "name": "trichloro(2-dimethylaminoethoxo)tantalum", "spins": {"TaCl3(dmae)": "doublet", "TaCl3(dmae)⁺": "singlet", "TaCl3(dmae)⁻": "triplet"}, "in_ωB97M-V_eV": {"adiabatic ionisation energy": 6.18, "adiabatic electron affinity": 1.03}}, {"species": "Cl", "name": "chlorine atom", "spins": {"Cl": "doublet", "Cl⁺": "triplet", "Cl⁻": "singlet"}, "in_ωB97M-V_eV": {"adiabatic ionisation energy": 12.99, "adiabatic electron affinity": 3.59}}], "thresholds": [{"bond dissociation energy at 0 K": "TaCl4(dmae) → TaCl3(dmae) + Cl", "eV": {"ωB97M-V": 3.81, "PBE0-D3(BJ)": 3.92, "r²SCAN-D4": 4.1, "B2GP-PLYP-D3(BJ)": 4.04}, "agreement": "They agree on its sign, and span 0.29 eV (8% of ωB97M-V's).", "of_which_eV": {"zero-point": -0.07, "spin–orbit": -0.08}}, {"dissociative ionisation": "e⁻ + TaCl4(dmae) → TaCl3(dmae)⁺ + Cl + 2 e⁻", "eV": {"ωB97M-V": 9.99, "PBE0-D3(BJ)": 9.93, "r²SCAN-D4": 9.97, "B2GP-PLYP-D3(BJ)": 9.95}, "agreement": "They agree on its sign, and span 0.06 eV (1% of ωB97M-V's).", "of_which_eV": {"zero-point": -0.04, "spin–orbit": -0.05}, "dissociation_energy_of_TaCl4(dmae)⁺_into_these_in_ωB97M-V_eV": 0.63}, {"dissociative ionisation": "e⁻ + TaCl4(dmae) → TaCl3(dmae) + Cl⁺ + 2 e⁻", "eV": {"ωB97M-V": 16.8, "PBE0-D3(BJ)": 16.89, "r²SCAN-D4": 17.12, "B2GP-PLYP-D3(BJ)": 16.92}, "agreement": "They agree on its sign, and span 0.32 eV (2% of ωB97M-V's).", "of_which_eV": {"zero-point": -0.07, "spin–orbit": -0.06}, "dissociation_energy_of_TaCl4(dmae)⁺_into_these_in_ωB97M-V_eV": 7.44}, {"dissociative attachment": "e⁻ + TaCl4(dmae) → TaCl3(dmae)⁻ + Cl", "eV": {"ωB97M-V": 2.78, "PBE0-D3(BJ)": 2.99, "r²SCAN-D4": 3.22, "B2GP-PLYP-D3(BJ)": 3.2}, "agreement": "They agree on its sign, and span 0.44 eV (16% of ωB97M-V's).", "of_which_eV": {"zero-point": -0.12, "spin–orbit": -0.08}, "dissociation_energy_of_TaCl4(dmae)⁻_into_these_in_ωB97M-V_eV": 4.84}, {"dissociative attachment": "e⁻ + TaCl4(dmae) → TaCl3(dmae) + Cl⁻", "eV": {"ωB97M-V": 0.22, "PBE0-D3(BJ)": 0.4, "r²SCAN-D4": 0.53, "B2GP-PLYP-D3(BJ)": 0.53}, "agreement": "They agree on its sign, and span 0.31 eV (141% of ωB97M-V's).", "of_which_eV": {"zero-point": -0.07, "spin–orbit": -0.04}, "dissociation_energy_of_TaCl4(dmae)⁻_into_these_in_ωB97M-V_eV": 2.28}, {"ion pair": "e⁻ + TaCl4(dmae) → TaCl3(dmae)⁺ + Cl⁻ + e⁻", "eV": {"ωB97M-V": 6.4, "PBE0-D3(BJ)": 6.41, "r²SCAN-D4": 6.4, "B2GP-PLYP-D3(BJ)": 6.44}, "agreement": "They agree on its sign, and span 0.04 eV (1% of ωB97M-V's).", "of_which_eV": {"zero-point": -0.04, "spin–orbit": -0.01}}]}, {"parts": [{"species": "TaCl4", "name": "tantalum tetrachloride", "spins": {"TaCl4": "doublet", "TaCl4⁺": "singlet", "TaCl4⁻": "triplet"}, "in_ωB97M-V_eV": {"adiabatic ionisation energy": 7.26, "adiabatic electron affinity": 1.92}}, {"species": "dmae", "name": "2-dimethylaminoethoxyl radical", "spins": {"dmae": "doublet", "dmae⁺": "singlet", "dmae⁻": "singlet"}, "in_ωB97M-V_eV": {"adiabatic ionisation energy, to dmae⁺ (rearranged)": 4.69, "adiabatic electron affinity": 1.74}, "notes": ["dmae⁺ has 1 stretched or broken C–H bond (2.31 Å) and 1 new N–H contact at a bonding distance (1.03 Å).", "In the search's def2-SVP, the lowest form with the neutral's bonds is a triplet 3.1 eV higher, which may not be a minimum."]}], "thresholds": [{"bond dissociation energy at 0 K": "TaCl4(dmae) → TaCl4 + dmae", "eV": {"ωB97M-V": 4.89, "PBE0-D3(BJ)": 4.69, "r²SCAN-D4": 4.64, "B2GP-PLYP-D3(BJ)": 5.32}, "agreement": "They agree on its sign, and span 0.68 eV (14% of ωB97M-V's).", "of_which_eV": {"zero-point": -0.21, "spin–orbit": 0.01}}, {"dissociative ionisation": "e⁻ + TaCl4(dmae) → TaCl4⁺ + dmae + 2 e⁻", "eV": {"ωB97M-V": 12.15, "PBE0-D3(BJ)": 11.83, "r²SCAN-D4": 11.66, "B2GP-PLYP-D3(BJ)": 12.34}, "agreement": "They agree on its sign, and span 0.68 eV (6% of ωB97M-V's).", "of_which_eV": {"zero-point": -0.18, "spin–orbit": 0.03}, "dissociation_energy_of_TaCl4(dmae)⁺_into_these_in_ωB97M-V_eV": 2.79}, {"dissociative ionisation": "e⁻ + TaCl4(dmae) → TaCl4 + dmae⁺ (rearranged) + 2 e⁻", "eV": {"ωB97M-V": 9.58, "PBE0-D3(BJ)": 9.59, "r²SCAN-D4": 9.71, "B2GP-PLYP-D3(BJ)": 9.87}, "agreement": "They agree on its sign, and span 0.29 eV (3% of ωB97M-V's).", "of_which_eV": {"zero-point": -0.07, "spin–orbit": 0.01}, "dissociation_energy_of_TaCl4(dmae)⁺_into_these_in_ωB97M-V_eV": 0.22}, {"dissociative attachment": "e⁻ + TaCl4(dmae) → TaCl4⁻ + dmae", "eV": {"ωB97M-V": 2.97, "PBE0-D3(BJ)": 2.9, "r²SCAN-D4": 2.94, "B2GP-PLYP-D3(BJ)": 3.57}, "agreement": "They agree on its sign, and span 0.67 eV (23% of ωB97M-V's).", "of_which_eV": {"zero-point": -0.24, "spin–orbit": -0.01}, "dissociation_energy_of_TaCl4(dmae)⁻_into_these_in_ωB97M-V_eV": 5.03}, {"dissociative attachment": "e⁻ + TaCl4(dmae) → TaCl4 + dmae⁻", "eV": {"ωB97M-V": 3.15, "PBE0-D3(BJ)": 3.13, "r²SCAN-D4": 3.14, "B2GP-PLYP-D3(BJ)": 3.49}, "agreement": "They agree on its sign, and span 0.36 eV (11% of ωB97M-V's).", "of_which_eV": {"zero-point": -0.26, "spin–orbit": 0.01}, "dissociation_energy_of_TaCl4(dmae)⁻_into_these_in_ωB97M-V_eV": 5.21}, {"ion pair": "e⁻ + TaCl4(dmae) → TaCl4⁻ + dmae⁺ (rearranged) + e⁻", "eV": {"ωB97M-V": 7.65, "PBE0-D3(BJ)": 7.8, "r²SCAN-D4": 8.01, "B2GP-PLYP-D3(BJ)": 8.13}, "agreement": "They agree on its sign, and span 0.48 eV (6% of ωB97M-V's).", "of_which_eV": {"zero-point": -0.11, "spin–orbit": -0.01}}]}], "notes": ["In ωB97M-V the lowest dissociative ionisation here is e⁻ + TaCl4(dmae) → TaCl4 + dmae⁺ (rearranged) + 2 e⁻, at 9.58 eV. It's the lowest in the other methods too.", "Of the thresholds given, the lowest whose ion keeps its own bonds is e⁻ + TaCl4(dmae) → TaCl3(dmae)⁺ + Cl + 2 e⁻, at 9.99 eV.", "In ωB97M-V the lowest dissociative attachment here is e⁻ + TaCl4(dmae) → TaCl3(dmae) + Cl⁻, at 0.22 eV. It's the lowest in the other methods too."]}, "structures": [{"species": "TaCl4(dmae)", "spin": "singlet", "in_ωB97X-D3(BJ)": {"parts": [{"part": "Ta", "count": 1, "Hirshfeld_charge_e": 0.61}, {"part": "Cl", "count": 2, "distances_Å": {"Ta–Cl": 2.355}, "Hirshfeld_charge_e": -0.2}, {"part": "Cl", "count": 1, "distances_Å": {"Ta–Cl": 2.341}, "Hirshfeld_charge_e": -0.19}, {"part": "Cl", "count": 1, "distances_Å": {"Ta–Cl": 2.283}, "Hirshfeld_charge_e": -0.13}, {"part": "dmae", "count": 1, "distances_Å": {"Ta–O": 1.874, "Ta–N": 2.446}, "Hirshfeld_charge_e": 0.12}], "angles_degrees": {"Cl–Ta–Cl": [87, 89, 92, 93, 103, 174], "Cl–Ta–N": [82, 84, 90, 173], "Cl–Ta–O": [89, 92, 101, 155], "N–Ta–O": [73]}, "zero_point_energy_eV": 4.185, "atoms_Å": "Ta 0.000 0.000 0.000; Cl 1.528 -1.520 0.950; Cl -1.668 1.332 -0.990; Cl -1.637 -0.742 1.500; Cl 0.952 1.767 1.087; O 0.937 0.023 -1.622; C 0.763 -0.768 -2.773; C 0.301 -2.130 -2.286; N -0.769 -1.940 -1.276; C -0.927 -3.195 -0.505; C -2.063 -1.673 -1.949; H 0.024 -0.279 -3.431; H 1.715 -0.846 -3.321; H -0.049 -2.775 -3.110; H 1.141 -2.629 -1.782; H -1.751 -3.079 0.209; H -1.153 -4.026 -1.194; H -0.007 -3.410 0.049; H -2.818 -1.432 -1.191; H -1.977 -0.820 -2.629; H -2.377 -2.567 -2.514"}}, {"species": "TaCl4(dmae)⁺", "spin": "doublet", "⟨S²⟩_in_ωB97M-V": 0.76, "starts_relaxed": {"by the learned potential": 22, "by DFT": 3}, "in_ωB97X-D3(BJ)": {"parts": [{"part": "Ta", "count": 1, "Hirshfeld_charge_e": 0.66, "Hirshfeld_spin": 0.01}, {"part": "Cl", "count": 1, "distances_Å": {"Ta–Cl": 2.265}, "Hirshfeld_charge_e": -0.06, "Hirshfeld_spin": 0.0}, {"part": "Cl", "count": 2, "distances_Å": {"Ta–Cl": 2.452}, "Hirshfeld_charge_e": 0.06, "Hirshfeld_spin": 0.49}, {"part": "Cl", "count": 1, "distances_Å": {"Ta–Cl": 2.247}, "Hirshfeld_charge_e": -0.04, "Hirshfeld_spin": 0.0}, {"part": "dmae", "count": 1, "distances_Å": {"Ta–O": 1.833, "Ta–N": 2.409}, "Hirshfeld_charge_e": 0.32, "Hirshfeld_spin": 0.0}], "angles_degrees": {"Cl–Ta–Cl": [62, 90, 91, 97, 103, 154], "Cl–Ta–N": [83, 87, 89, 173], "Cl–Ta–O": [99, 105, 151], "N–Ta–O": [74]}, "zero_point_energy_eV": 4.192, "atoms_Å": "Ta 0.000 0.000 0.000; Cl 1.338 -1.427 1.142; Cl -2.021 1.358 -0.291; Cl -1.601 0.062 1.856; Cl 1.221 1.857 0.333; O 0.402 -0.305 -1.763; C 0.043 -1.373 -2.646; C -0.416 -2.504 -1.743; N -1.271 -1.937 -0.660; C -1.477 -2.983 0.378; C -2.610 -1.601 -1.218; H -0.734 -1.004 -3.330; H 0.928 -1.651 -3.236; H -0.961 -3.282 -2.302; H 0.458 -2.971 -1.267; H -2.107 -2.583 1.182; H -1.982 -3.853 -0.070; H -0.514 -3.298 0.794; H -3.250 -1.207 -0.419; H -2.529 -0.847 -2.009; H -3.074 -2.511 -1.631"}}, {"species": "TaCl4(dmae)⁻", "spin": "doublet", "⟨S²⟩_in_ωB97M-V": 0.75, "starts_relaxed": {"by the learned potential": 22, "by DFT": 2}, "in_ωB97X-D3(BJ)": {"parts": [{"part": "Ta", "count": 1, "Hirshfeld_charge_e": 0.45, "Hirshfeld_spin": 0.78}, {"part": "Cl", "count": 2, "distances_Å": {"Ta–Cl": 2.453}, "Hirshfeld_charge_e": -0.34, "Hirshfeld_spin": 0.06}, {"part": "Cl", "count": 1, "distances_Å": {"Ta–Cl": 2.403}, "Hirshfeld_charge_e": -0.27, "Hirshfeld_spin": 0.01}, {"part": "Cl", "count": 1, "distances_Å": {"Ta–Cl": 2.371}, "Hirshfeld_charge_e": -0.31, "Hirshfeld_spin": 0.06}, {"part": "dmae", "count": 1, "distances_Å": {"Ta–O": 1.916, "Ta–N": 2.452}, "Hirshfeld_charge_e": -0.18, "Hirshfeld_spin": 0.03}], "angles_degrees": {"Cl–Ta–Cl": [89, 91, 101, 178], "Cl–Ta–N": [82, 87, 91, 176], "Cl–Ta–O": [88, 91, 102, 156], "N–Ta–O": [75]}, "zero_point_energy_eV": 4.134, "atoms_Å": "Ta 0.000 0.000 0.000; Cl 1.599 -1.535 1.051; Cl -1.628 1.475 -1.103; Cl -1.744 -0.723 1.486; Cl 0.904 1.837 1.196; O 1.018 0.023 -1.622; C 0.742 -0.723 -2.766; C 0.275 -2.096 -2.305; N -0.786 -1.932 -1.289; C -0.907 -3.176 -0.510; C -2.083 -1.652 -1.928; H -0.029 -0.211 -3.373; H 1.648 -0.825 -3.391; H -0.077 -2.730 -3.143; H 1.121 -2.596 -1.811; H -1.722 -3.066 0.215; H -1.122 -4.028 -1.184; H 0.024 -3.351 0.043; H -2.820 -1.427 -1.146; H -2.010 -0.770 -2.571; H -2.414 -2.529 -2.519"}}], "notes_on_the_results": {"doubts": ["The double hybrid lies 0.60 eV outside the other functionals' range for e⁻ + TaCl4(dmae) → TaCl4⁻ + dmae. Either side may be wrong, as where one determinant describes a species badly.", "The singlet of TaCl4⁻ lies too close to its triplet to be sure of its spin."]}, "run_times": ["ωB97X-D3(BJ) relaxations of a neutral species, with its vibrations, and its single points in four functionals and with spin–orbit coupling, and its ions at that structure, its Hartree–Fock orbitals and its dipole in small fields, in PySCF, 2 runs (20 to 21 atoms): 1,973 to 2,487 s each on 16 vCPUs (AMD EPYC).", "search over the ions' shapes, conformers and spins, with the learned potential OrbMol-v2, 4 runs (5 to 21 atoms): 27 to 144 s each on 4 vCPUs (AMD EPYC).", "ωB97X-D3(BJ) relaxations of a cation, with its vibrations, and its single points in four functionals and with spin–orbit coupling, in PySCF, 2 runs (20 to 21 atoms): 1,159 to 3,038 s each on 16 vCPUs (AMD EPYC, Intel Xeon).", "ωB97X-D3(BJ) relaxations of an anion, with its vibrations, and its single points in four functionals and with spin–orbit coupling, in PySCF, 2 runs (20 to 21 atoms): 2,726 to 3,394 s each on 16 vCPUs (AMD EPYC).", "search over shapes, conformers and spins, with the learned potential OrbMol-v2 (20 atoms): 61 s on 4 vCPUs (AMD EPYC).", "ωB97X-D3(BJ) relaxations of a neutral species, with its vibrations, and its single points in four functionals and with spin–orbit coupling, and its ions at that structure, its Hartree–Fock orbitals and its dipole in small fields, in PySCF (1 atoms): 20 s on 4 vCPUs (AMD EPYC).", "ωB97X-D3(BJ) relaxations of a cation, with its vibrations, and its single points in four functionals and with spin–orbit coupling, in PySCF (1 atoms): 14 s on 4 vCPUs (AMD EPYC).", "ωB97X-D3(BJ) relaxations of an anion, with its vibrations, and its single points in four functionals and with spin–orbit coupling, in PySCF (1 atoms): 13 s on 4 vCPUs (AMD EPYC).", "ωB97X-D3(BJ) relaxations of a neutral species, with its vibrations, and its single points in four functionals and with spin–orbit coupling, and its ions at that structure, its Hartree–Fock orbitals and its dipole in small fields, in PySCF, 2 runs (5 to 16 atoms): 694 to 790 s each on 8 vCPUs (AMD EPYC).", "ωB97X-D3(BJ) relaxations of a cation, with its vibrations, and its single points in four functionals and with spin–orbit coupling, in PySCF, 2 runs (5 to 16 atoms): 286 to 469 s each on 8 vCPUs (AMD EPYC, Intel Xeon).", "ωB97X-D3(BJ) relaxations of an anion, with its vibrations, and its single points in four functionals and with spin–orbit coupling, in PySCF, 2 runs (5 to 16 atoms): 386 to 1,325 s each on 8 vCPUs (AMD EPYC).", "ωB97X-D3(BJ) relaxations of a cation, with a single point in ωB97M-V, in PySCF (16 atoms): 28 s on 4 vCPUs (AMD EPYC)."]}